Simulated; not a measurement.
{"formula": "InAlP2", "space_group": "I-42d", "property": "relaxed structure and ground state", "method": {"name": "HSEsol", "program": "dft", "in_general": "The crystal is relaxed with density functional theory in a plane-wave PAW code, using HSEsol, a hybrid of PBEsol with a quarter of exact exchange at short range, with spin. DFT starts from a learned potential's guess (PET-MAD or PET-OMat) where that lies near the starting structure, and from the starting structure too where the guess goes far. A few collinear magnetic orders are tried wherever a moment survives, and the relaxation keeps the starting symmetry unless such an order lowers it. All this is at 0 K, for perfectly ordered crystals, without zero-point energy, spin–orbit coupling, a Hubbard U or long-range dispersion forces. Here r²SCAN relaxes each crystal first and searches its magnetic orders. HSEsol then relaxes it again on a coarser k-mesh, and its energy is corrected to the usual mesh by the change that r²SCAN shows between the two. In HSE06, where we tested it, that leaves an error of about 2 meV per atom in an insulator, and up to 20 in a metal. Where both functionals give a crystal no moments and a gap of over 0.15 eV, and r²SCAN shows that the coarser mesh displaces its structure, that is corrected in the same way.", "caveats": ["HSEsol keeps HSE06's screening length, which HSE06's authors chose partly by its agreement with 13 solids' measured band gaps, and this crystal may have been among them.", "The real crystal is zinc blende with In and Al at random. This is an ordered model of it, of the chalcopyrite type."]}, "structure": {"cell": {"a": 5.647, "c": 11.257}, "sites": [["In", "4a", 0, 0, 0], ["Al", "4b", 0, 0, 0.5], ["P", "8d", 0.2755, 0.25, 0.125]], "relaxed_in": "HSEsol", "starting_structure": "a calculated one from the Alexandria database", "before_relaxation": {"space_group": "I-42d", "cell": {"a": 5.725, "c": 11.394}, "sites": [["In", "4a", 0, 0, 0], ["Al", "4b", 0, 0, 0.5], ["P", "8d", 0.2781, 0.25, 0.125]]}}, "values": {"volume_Å3_per_atom": 22.44, "density_g_per_cm3": 3.77, "formation_energy_eV_per_atom": -0.515, "band_gap_eV": 2.23, "least_direct_gap_eV": 2.23, "magnetic_order": "none"}, "notes_on_the_results": {"notes": ["Relaxed InAlP₂: space group I-42d, 8 atoms in the primitive cell, 22.44 Å³ per atom, 3.77 g/cm³", "Neighbours: In has 4 P at 2.53 Å [InP₄ tetrahedron]. Al has 4 P at 2.36 Å [AlP₄ tetrahedron]. P has 2 Al at 2.36 Å and 2 In at 2.53 Å. The shortest In–In distance is 3.99 Å, In–Al 3.99 Å and Al–Al 3.99 Å.", "Formation energy: −0.515 eV per atom, from tetragonal In (space group I4/mmm), fcc Al (space group Fm-3m) and black P (space group Cmce; measured enthalpies usually start from red P or else from white P, which lies higher).", "Magnetism: no moments.", "r²SCAN had relaxed the crystal to 22.92 Å³ per atom.", "Band gap (HSEsol): 2.23 eV, direct, at Γ. On this structure r²SCAN's gap is 1.97 eV, and direct."]}, "run_times": {"this_calculation": ["The learned potential PET-MAD, first guess at the structure, which DFT may not use (8 atoms): 18 s on 4 vCPUs (Intel Xeon).", "r²SCAN single point, 4 runs (8 atoms): from 4 s (32 k-points) to 8 s (75 k-points, spin-polarised) on 4 vCPUs (AMD EPYC), summing to 24 s.", "r²SCAN relaxation (8 atoms, 75 k-points, 4 steps): 9 s on 4 vCPUs (AMD EPYC).", "HSEsol relaxation (8 atoms, 32 k-points, 4 steps): 2.4 min on 16 vCPUs (Intel Xeon).", "r²SCAN single point with band energies, 2 runs (8 atoms, 75 k-points): 5 s (bands at 11 k-points) and 6 s (bands at 38 k-points) on 4 vCPUs (AMD EPYC).", "HSEsol single point with band energies (8 atoms, 75 k-points, bands at 3 k-points): 43 s on 16 vCPUs (Intel Xeon).", "Together these used 55 vCPU-minutes."]}}